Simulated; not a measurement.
{"formula": "Cu4HfTe4", "space_group": "I-42m", "property": "effective masses", "method": {"name": "r²SCAN+rVV10 without spin–orbit coupling or phonons, as the bare bands' conductivity masses, averaged over each edge's carriers at 300 K", "program": "The DFT code and BoltzTraP2 26.3.1", "known_error": "In our tests against HSE06 with spin–orbit coupling, r²SCAN's mean masses were 8% off for the electrons of 12 semiconductors and 13% off for the holes of nine, which were mostly too light."}, "notes": ["A carrier's mass is the harmonic mean over directions.", "The distance to the next band is the least at one k-point, among the states within 0.1 eV of the edge.", "Spin–orbit coupling on its heavy atoms can change the masses markedly.", "Spin–orbit coupling splits a degenerate valence top, and can make the holes' density-of-states mass lighter.", "Coordinates of k are in the reciprocal axes of the conventional cell.", "The remaining notes are on the crystal's structure and ground state.", "r²SCAN+rVV10 puts Cu's and Ag's filled d levels too high, so such a compound's gap is typically 0.6 to 1.1 eV too narrow, and can close."], "caution": "Some of these results are doubtful; see the notes after them.", "structure": {"cell": {"a": 5.973, "c": 12.214}, "sites": [["Cu", "4c", 0, 0.5, 0], ["Cu", "4e", 0, 0, 0.2327], ["Hf", "2a", 0, 0, 0], ["Te", "8i", 0.2357, 0.2357, 0.3721]], "relaxed_in": "r²SCAN+rVV10", "starting_structure": "a calculated one from the Alexandria database"}, "values": {"electron_mass_mₑ": 0.83, "electron_masses_by_direction_mₑ": {"in the ab plane": 0.94, "along c": 0.68}, "electron_density_of_states_mass_mₑ": 2.1, "effective_density_of_conduction_states_at_300_K_per_cm3": 7.6e+19, "conduction_bottom_at": "zone-boundary point k = (0, 0, 1)", "distance_to_the_next_conduction_band_eV": 0.08, "hole_mass_mₑ": 0.79, "hole_masses_by_direction_mₑ": {"in the ab plane": 0.7, "along c": 1.1}, "hole_density_of_states_mass_mₑ": 1.7, "effective_density_of_valence_states_at_300_K_per_cm3": 5.6e+19, "valence_top_at": "Γ", "distance_to_the_next_valence_band_eV": 0.0}, "ground_state": {"method": "r²SCAN+rVV10", "program": "dft", "energy_above_hull_meV_per_atom": 54, "magnetic_order": "none"}, "notes_on_the_results": {"notes": ["Two bands meet at the valence top.", "HSE06 puts the conduction bottom near k = (0.2, 0, 1), so the electrons' masses may differ from these."]}, "run_times": {"this_property": ["r²SCAN+rVV10 single point with band energies (9 atoms, 75 k-points, bands at 30 k-points): 15 s on 4 vCPUs (AMD EPYC).", "r²SCAN+rVV10 single point with band energies, 5 runs (9 atoms, 75 k-points): from 19 s (bands at 258 k-points) to 25 s (bands at 320 k-points) on 16 vCPUs (AMD EPYC), summing to 1.9 min.", "BoltzTraP2, band interpolation and Boltzmann transport (9 atoms, 7 bands, 683 irreducible k-points): 18 s on 4 vCPUs (AMD EPYC).", "Together these used 32 vCPU-minutes."]}}